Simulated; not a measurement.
{"formula": "La3Mg7Ag4", "space_group": "C2/m", "property": "plasma frequency and Fermi velocity", "method": {"name": "r²SCAN", "program": "The DFT code and BoltzTraP2 26.3.1", "known_error": "In our tests on 28 metals, its plasma frequencies missed the measured ones by 13% in the median and were mostly too high, most of all in the magnets Fe and FeSn, at 1.7 and 2.6 times the measured."}, "notes": ["BoltzTraP2 interpolated the bands from 3554 irreducible k-points. The sums over the Fermi surface are at 300 K, without spin–orbit coupling. The plasma frequency is Drude's, unscreened. All electrons are taken to have one mean free path λ, which isn't calculated. Correlations that make electrons heavier are left out."], "structure": {"cell": {"a": 16.678, "b": 4.782, "c": 10.24, "beta": 123.24}, "sites": [["La", "2a", 0, 0, 0], ["La", "4i", 0.3041, 0, 0.2942], ["Mg", "2c", 0, 0, 0.5], ["Mg", "4i", 0.1582, 0, 0.4272], ["Mg", "4i", 0.323, 0, 0.9826], ["Mg", "4i", 0.4909, 0, 0.6948], ["Ag", "4i", 0.1166, 0, 0.8328], ["Ag", "4i", 0.3372, 0, 0.723]], "relaxed_in": "r²SCAN", "starting_structure": "a calculated one from the Alexandria database"}, "values": {"plasma_frequency_eV": 2.94, "rms_fermi_velocity_1e5_m_per_s": 3.38, "resistivity_times_mean_free_path_1e-16_ohm_m2": 21.3, "lowest_plasma_frequency_eV": 2.33, "highest_plasma_frequency_eV": 3.54, "resistivity_times_mean_free_path_along_best_axis_1e-16_ohm_m2": 15.6, "resistivity_times_mean_free_path_along_worst_axis_1e-16_ohm_m2": 32.7}, "ground_state": {"method": "r²SCAN", "program": "dft", "energy_above_hull_meV_per_atom": 26, "magnetic_order": "none"}, "notes_on_the_results": {"notes": ["The plasma frequency is 3.54 eV along b, 2.82 at 7° from the normal to the bc plane and 2.33 at 7° from c, with a root mean square of 2.94. On their own k-mesh, these sums have 0.70 states per eV and atom at the Fermi level.", "The resistivity times λ is 15.6 × 10⁻¹⁶ Ω m² along b, 21.7 at 9° from the normal to the bc plane and 32.7 at 9° from c, with a harmonic mean of 21.3."]}, "run_times": {"this_property": ["r²SCAN single point with band energies, 13 runs (14 atoms, 135 k-points): from 15 s (bands at 69 k-points) to 62 s (bands at 888 k-points) on 16 vCPUs (AMD EPYC), summing to 9.6 min.", "BoltzTraP2, band interpolation and Boltzmann transport, 4 runs (14 atoms, 9 bands): from 3 s (69 irreducible k-points) to 11 s (1,403 irreducible k-points) on 4 vCPUs (AMD EPYC), summing to 21 s.", "BoltzTraP2, band interpolation and Boltzmann transport (14 atoms, 9 bands, 3,554 irreducible k-points): 31 s on 32 vCPUs (AMD EPYC).", "Together these used 2.9 vCPU-hours."]}}